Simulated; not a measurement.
{"formula": "PdHf3S6", "space_group": "R-3", "property": "Bader charges", "method": {"name": "r²SCAN, with Bader's analysis of the density", "program": "our DFT code", "known_error": "In our tests on over 100 crystals, our DFT code's and VASP's mean charges of an element differed by 0.01 e in the median, and by about 0.3 e at most, in perchlorates, where our DFT code's match a calculation with all the electrons."}, "notes": ["A Bader charge is not an oxidation state: in a salt it's usually smaller, and in an alloy it also counts how the atoms share the space.", "Our own script averages the atoms' charges, and gives any maximum of the density on a bond between two like atoms of a non-metal or metalloid to those atoms.", "Electrons between the atoms, as in an electride, count as an atom's unless the density has a maximum there.", "The values leave out spin–orbit coupling."], "caution": "The crystal's structure or ground state is in some doubt; see the notes after the results.", "structure": {"cell": {"a": 6.283, "c": 18.069}, "sites": [["Pd", "3a", 0, 0, 0], ["Hf", "3b", 0, 0, 0.5], ["Hf", "6c", 0, 0, 0.1698], ["S", "18f", 0.0007, 0.3327, 0.5807]], "relaxed_in": "r²SCAN", "starting_structure": "a calculated one from the Alexandria database"}, "values": {"mean_charges_e": {"Pd": 0.26, "Hf": 2.17, "S": -1.13}, "mean_basin_volumes_Å3": {"Pd": 17.2, "Hf": 12.2, "S": 25.4}}, "ground_state": {"method": "r²SCAN", "program": "our DFT code", "energy_above_hull_meV_per_atom": 57, "magnetic_order": "none"}, "notes_on_the_results": {"notes": ["The remaining notes are on the crystal's structure and ground state.", "The ground state's bands, in r²SCAN, touch or overlap only slightly, and that functional can close a real gap."]}, "run_times": {"this_property": ["Our DFT code, r²SCAN single point with Bader charges (10 atoms, 200 k-points): 24 s on 4 vCPUs (Intel Xeon)."]}}